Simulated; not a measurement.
{"formula": "Mg3Nb2O8", "space_group": "Cmce", "property": "large polarons", "method": {"name": "r²SCAN, by Fröhlich's model and Feynman's solution of it, from the band masses, the Born charges and the vibrations at Γ", "program": "dft", "known_error": "In our tests on six simple semiconductors and halides, the electrons' coupling lay within 20% of the value that follows from measurements in five (listed by Devreese, arXiv:cond-mat/0004497) and was half of it in CuCl (whose measured phonon we took from memory), and holes, edges of d or f bands and compounds of Pb, Bi or Po weren't tested."}, "notes": ["Masses are in electron masses, at the polar phonons' energy from each band edge, and α is the Fröhlich coupling. The model leaves out short-range forces, which can trap a carrier whatever its α.", "Here k is in the reciprocal vectors of the cell that is given.", "The remaining notes are on the crystal's structure and ground state.", "In a wide-gap oxide of Ti, V, Nb, Ta, Mo or W, the gap in r²SCAN is typically 0 to 15% below the measured edge of absorption, by our tests."], "structure": {"cell": {"a": 6.124, "b": 11.861, "c": 8.574}, "sites": [["Mg", "4a", 0, 0, 0], ["Mg", "8e", 0.25, 0.1305, 0.25], ["Nb", "8f", 0, 0.1246, 0.6176], ["O", "8f", 0, 0.0012, 0.2423], ["O", "8f", 0, 0.2434, 0.2322], ["O", "16g", 0.2418, 0.1162, 0.4917]], "relaxed_in": "r²SCAN", "starting_structure": "a guess, made by putting other elements into another crystal's structure, and relaxing or resizing it with learned potentials"}, "values": {"electron_frohlich_coupling": 4.14, "electron_polaron_binding_meV": 355, "electron_polaron_mass_m_e": null, "hole_frohlich_coupling": 6.3, "hole_polaron_binding_meV": null, "hole_polaron_mass_m_e": null, "mean_longitudinal_polar_phonon_meV": 81}, "ground_state": {"method": "r²SCAN", "program": "dft", "energy_above_hull_meV_per_atom": 46, "magnetic_order": "none"}, "notes_on_the_results": {"notes": ["ε∞ is 3.41 and ε₀ is 8.46, and 1/ε∞ − 1/ε₀, as a mean over directions, is 0.175. The longitudinal polar modes that screen most lie between 57 and 110 meV.", "Electrons, at a point near k = (0.22, 1, 0): the conductivity mass is 3.7, and α uses ⟨√m⟩² = 3.2. Summed over the polar modes, α is 4.14, and with a mean phonon of 81 meV the length √(ħ/2mω) is 3.8 Å. The polaron is bound by 355 meV, and its mass is 11. With the band's anisotropy, the coupling adds to the polaron's mass, to first order, as α = 4.67 would in a round band. By direction and band, the masses run from about 1.7 to 8.3 or more, so one mass stands for them only roughly. So heavy a carrier, with so short a length, may really be a small polaron, which this model doesn't describe. The band is no ellipsoid, and by a rough estimate its warping could change the polaron's mass by over a fifth. So the polaron's mass counts as no value. Another valley at a point near k = (0.2, 0, 0), 0.09 eV further from the gap, is left out.", "Holes, at Γ: the conductivity mass is 7.2, and α uses ⟨√m⟩² = 7.6. Summed over the polar modes, α is 6.30, and with a mean phonon of 81 meV the length √(ħ/2mω) is 2.5 Å. The polaron is bound by 579 meV, and its mass is 77. With the band's anisotropy, the coupling adds to the polaron's mass, to first order, as α = 7.13 would in a round band. By direction and band, the masses run from about 4.5 to 44 or more, so one mass stands for them only roughly. The polaron's binding and mass count as no value, since so strongly coupled a carrier may well trap itself and hop, which a large polaron's model doesn't describe. Many carriers would lie further from the edge than the band was followed, so the conductivity mass and the polaron's mass are rough. Another valley at the zone-boundary point k = (0, 1, 0), 0.06 eV further from the gap, is left out.", "Each band within 0.12 eV of an edge is calculated out to 0.4 Å⁻¹ from it, and interpolated smoothly between the calculated directions. The conductivity mass is from the carriers' mean squared speed in those bands, by Boltzmann's weights. Their kT is set to two fifths of the phonons' energy, so that a parabolic band's current would be carried at that energy.", "For the coupling and the range of masses, a band is taken as a parabola in each direction, which understates α and the polaron's mass where it flattens further out. Where it doesn't reach the phonons' energy, the parabola is fitted where it comes nearest to that, and is rough. In the coupling, a split-off band counts by its Boltzmann factor at 300 K, or is left out if it's over 0.04 eV away and flat in some direction. A polaron's mass is the conductivity mass times the factor that Feynman's whole solution gives for the ellipsoid that best fits its band."]}, "run_times": {"this_property": ["r²SCAN DFPT Γ-point phonons, permittivity and Born charges with their ground state (26 atoms, 45 k-points, further k-points of its own for the field's response): 55 s on 16 vCPUs (AMD EPYC).", "r²SCAN single point with band energies, 2 runs (26 atoms, 45 k-points): 11 s (bands at 56 k-points) and 16 s (bands at 99 k-points) on 16 vCPUs (AMD EPYC).", "r²SCAN single point with band energies, 7 runs (26 atoms, 45 k-points): from 9 s (bands at 1 k-point) to 2.0 min (bands at 169 k-points) on 4 vCPUs, summing to 2.9 min.", "Together these used 34 vCPU-minutes."]}}